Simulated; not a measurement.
{"formula": "NaGd(SO4)2", "space_group": "P2_1/m", "property": "relaxed structure and formation energy", "method": {"name": "r²SCAN", "program": "dft", "known_error": "On oxides and halides in our tests, it missed measured formation enthalpies by 0.07 eV per atom and volumes by 1% on average. Its competing phases and elements may have used any of our builds. Put on one zero, their energies agreed within 0.13 meV per atom in nine of ten, but about one magnetic run in fifty ended in another state."}, "notes": ["A learned potential took the relaxation's first steps, and DFT finished it. No distortion of lower symmetry was looked for, except any that an order of spins or orbitals brings, so the crystal may be unstable against one.", "The hull is built from a list of measured and predicted phases of these elements, in the same method. Most of those were relaxed by a learned potential and then loosely by DFT, which in a few left the potential's cell as it was.", "A label such as S1 counts that element's sites, in the structure's order.", "The gap in r²SCAN is typically 20 to 30% too narrow, by our tests.", "r²SCAN can choose the wrong magnetic order, or give one to a crystal that really has none."], "caution": "Some of these results are doubtful; see the notes after them.", "structure": {"cell": {"a": 4.707, "b": 6.968, "c": 9.531, "beta": 97.14}, "sites": [["Na", "2e", 0.1418, 0.25, 0.343], ["Gd", "2e", 0.1536, 0.25, 0.8174], ["S", "2e", 0.6419, 0.25, 0.0725], ["S", "2e", 0.6677, 0.25, 0.5824], ["O", "2e", 0.3276, 0.25, 0.0696], ["O", "2e", 0.3645, 0.25, 0.6115], ["O", "2e", 0.6762, 0.25, 0.431], ["O", "2e", 0.6957, 0.25, 0.9204], ["O", "4f", 0.1814, 0.5814, 0.3458], ["O", "4f", 0.2286, 0.579, 0.8556]], "relaxed_in": "r²SCAN", "before_relaxation": {"source": "a guess, made by putting other elements into another crystal's structure, and relaxing or resizing it with learned potentials", "space_group": "P2_1/m", "cell": {"a": 4.757, "b": 6.927, "c": 9.904, "beta": 97.22}, "sites": [["Na", "2e", 0.1276, 0.25, 0.3606], ["Gd", "2e", 0.154, 0.25, 0.8239], ["S", "2e", 0.646, 0.25, 0.0694], ["S", "2e", 0.6669, 0.25, 0.5979], ["O", "2e", 0.3337, 0.25, 0.0589], ["O", "2e", 0.3715, 0.25, 0.6297], ["O", "2e", 0.6667, 0.25, 0.4521], ["O", "2e", 0.7158, 0.25, 0.9275], ["O", "4f", 0.1804, 0.5807, 0.3351], ["O", "4f", 0.2359, 0.579, 0.8568]]}}, "values": {"formation_energy_eV_per_atom": -2.223, "energy_above_hull_meV_per_atom": 0, "cohesive_energy_eV_per_atom": 5.03, "band_gap_eV": 4.38, "gap_is_direct": false, "least_direct_gap_eV": 4.39, "density_g_per_cm3": 3.99, "volume_Å3_per_atom": 12.92, "magnetic_order": "ferromagnetic", "kind_of_order_is_decided_in_this_method": false, "net_moment_μB_per_formula_unit": 7.0, "dimensions_of_bonding": 3, "is_polar": false, "nearest_neighbours_Å": {"S–O": 1.45, "Gd–O": 2.31, "Na–O": 2.32}, "neighbours": {"Na": "8 O at 2.32 to 2.85 Å", "Gd": "8 O at 2.31 to 2.62 Å", "S1 and S2": "4 O at 1.45 to 1.50 Å", "O1, O2 and O6": "1 S at 1.47 to 1.49 Å, 1 Gd at 2.31 to 2.44 Å and 1 Na at 2.64 to 2.85 Å", "O3": "1 S at 1.45 Å and 2 Na at 2.44 and 2.55 Å", "O4": "1 S at 1.50 Å and 2 Gd at 2.48 and 2.62 Å", "O5": "1 S at 1.49 Å, 1 Na at 2.32 Å and 1 Gd at 2.38 Å"}, "shortest_distances_of_other_pairs_Å": {"Na–S": 3.15, "Na–Gd": 3.98}, "lowest_mixture_of_other_formulas": [{"formula": "Gd2(SO4)3", "space_group": "C2/c", "share_of_atoms": 0.708, "formation_energy_eV_per_atom": -2.289, "structure_is_by_analogy": true}, {"formula": "Na2SO4", "space_group": "Fddd", "share_of_atoms": 0.292, "formation_energy_eV_per_atom": -1.969, "structure_is_from": "the Materials Project"}], "energy_above_that_mixture_meV_per_atom": -27}, "notes_on_the_results": {"notes": ["The lowest orders that were compared lie within 1 meV per magnetic atom of each other, so in this method the crystal would order only below about 10 K, if at all, unless other pairs of spins couple more strongly.", "Through its 8 O, Na shares edges with 2 Gd and 2 S, and corners with 2 Na, 2 Gd and 4 S. Through its 8 O, Gd shares edges with 2 Na and 2 S, and corners with 2 Na, 2 Gd and 4 S. Through its 4 O, S1 shares edges with 1 Na and 1 Gd, and corners with 1 Na and 3 Gd. Through its 4 O, S2 shares edges with 1 Na and 1 Gd, and corners with 3 Na and 1 Gd.", "The formation energy is relative to bcc Na, ferromagnetic hcp Gd, orthorhombic S₈ and O₂ molecules.", "Another structure of this formula, one built by analogy with a form of NaNdS₂O₈, in space group P-1, lies 2 meV per atom below the crystal, which counts as a tie, and its volume is about 5% smaller.", "The magnetic order is undecided, since the lowest states are too close to rank with confidence.", "The band gap runs from the top of the valence bands at the zone-boundary point k = (0.5, 0, 0) in the majority spin to the bottom of the conduction bands at the zone-boundary point k = (0.5, 0, 0) in the other. The least direct gap within one spin lies at the zone-boundary point k = (0.5, 0, 0). Here k is in the reciprocal axes of the conventional cell."]}, "run_times": {"relaxation_and_ground_state": ["The learned potential PET-OMat, first guess at the structure, which DFT may not use (24 atoms): 13 s on 4 vCPUs (AMD EPYC).", "r²SCAN single point, 6 runs (24 atoms, spin-polarised): from 18 s to 47 s (both of those: 24 k-points, light settings) on 4 vCPUs (Intel Xeon), summing to 3.6 min.", "r²SCAN single point, 10 runs (spin-polarised): from 6 s (48 atoms, 12 k-points, light settings) to 57 s (24 atoms, 126 k-points) on 16 vCPUs, summing to 3.4 min.", "r²SCAN relaxation (24 atoms, 30 k-points, spin-polarised, 8 steps): 22 s on 16 vCPUs (Intel Xeon).", "r²SCAN single point with band energies, 3 runs (24 atoms, 126 k-points, spin-polarised): from 30 s (bands at 33 k-points) to 75 s (bands at 93 k-points) on 16 vCPUs (Intel Xeon), summing to 2.5 min.", "Together these used 1.9 vCPU-hours."]}}